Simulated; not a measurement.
{"formula": "Mg2Zn15Al2", "space_group": "R-3m", "property": "relaxed structure and formation energy", "method": {"name": "r²SCAN", "program": "dft", "known_error": "On alloys and other crystals with few anions or none in our tests, it missed measured formation enthalpies by 0.05 eV per atom and volumes by 1.5% on average. Its competing phases and elements may have used any of our builds. Put on one zero, their energies agreed within 0.13 meV per atom in nine of ten, but about one magnetic run in fifty ended in another state."}, "notes": ["A learned potential took the relaxation's first steps, and DFT finished it. No distortion of lower symmetry was looked for, except any that an order of spins or orbitals brings, so the crystal may be unstable against one.", "The hull is built from a list of measured and predicted phases of these elements, in the same method. Most of those were relaxed by a learned potential and then loosely by DFT, which in a few left the potential's cell as it was.", "The states at the Fermi level are averaged over about 0.1 eV.", "A label such as Zn1 counts that element's sites, in the structure's order.", "The formation energy is relative to hcp Mg, hcp Zn and fcc Al.", "Our list of phases has no other structure of this formula, so none was compared."], "values": {"formation_energy_eV_per_atom": -0.015, "energy_above_hull_meV_per_atom": 42, "cohesive_energy_eV_per_atom": 1.74, "band_gap_eV": 0.0, "states_at_fermi_level_per_eV_per_atom": 0.26, "unenhanced_sommerfeld_coefficient_mJ_per_K2_per_mol_of_atoms": 0.61, "density_g_per_cm3": 6.12, "volume_Å3_per_atom": 15.47, "magnetic_order": "none", "dimensions_of_bonding": 3, "is_polar": false, "nearest_neighbours_Å": {"Zn–Zn": 2.52, "Al–Al": 2.6, "Mg–Zn": 3.0}, "neighbours": {"Mg": "12 Zn (3 at 3.00, 6 at 3.06 and 3 at 3.13 Å), 1 Mg at 3.50 Å and 1 Al at 3.51 Å", "Zn1": "8 Zn (4 at 2.56 and 4 at 2.59 Å) and 2 Al at 2.69 Å", "Zn2": "9 Zn (8 at 2.59 to 2.77 and 1 at 3.28 Å), 2 Al at 3.06 Å and 2 Mg at 3.06 Å", "Zn3": "8 Zn at 2.52 to 2.70 Å, 1 Al at 2.76 Å and 2 Mg at 3.00 and 3.13 Å", "Al": "1 Al at 2.60 Å, 12 Zn (3 at 2.69, 3 at 2.76 and 6 at 3.06 Å) and 1 Mg at 3.51 Å"}, "lowest_mixture_of_other_formulas": [{"formula": "Mg2Zn11", "space_group": "Pm-3", "share_of_atoms": 0.684, "formation_energy_eV_per_atom": -0.084, "structure_is_from": "the Materials Project"}, {"formula": "Zn", "share_of_atoms": 0.21}, {"formula": "Al", "share_of_atoms": 0.105}], "energy_above_that_mixture_meV_per_atom": 42}, "structure": {"cell": {"a": 8.81, "c": 13.121}, "sites": [["Mg", "6c", 0, 0, 0.3665], ["Zn", "9d", 0.5, 0, 0.5], ["Zn", "18f", 0.3139, 0, 0], ["Zn", "18h", 0.1647, 0.8353, 0.4907], ["Al", "6c", 0, 0, 0.0991]], "relaxed_in": "r²SCAN", "before_relaxation": {"source": "a calculated one from the Alexandria database", "space_group": "R-3m", "cell": {"a": 8.894, "c": 13.552}, "sites": [["Mg", "6c", 0, 0, 0.3707], ["Zn", "9d", 0.5, 0, 0.5], ["Zn", "18f", 0.3224, 0, 0], ["Zn", "18h", 0.1646, 0.8354, 0.4929], ["Al", "6c", 0, 0, 0.0971]]}}, "notes_on_the_results": {"notes": ["No lower state came from starting with parallel spins.", "Its electrons could fill whole bands, but these overlap the next by at least 0.76 eV."]}, "run_times": {"relaxation_and_ground_state": ["The learned potential PET-MAD, first guess at the structure, which DFT may not use (19 atoms): 12 s on 4 vCPUs (Intel Xeon).", "r²SCAN single point, 2 runs (19 atoms): 15 s (112 k-points, light settings) and 23 s (32 k-points, spin-polarised) on 4 vCPUs (Intel Xeon).", "r²SCAN single point, 3 runs (19 atoms): from 8 s to 10 s (both of those: 112 k-points, spin-polarised, light settings) on 16 vCPUs (AMD EPYC), summing to 27 s.", "r²SCAN relaxation, 2 runs (19 atoms, 8 steps): 18 s (175 k-points) and 28 s (400 k-points) on 16 vCPUs (AMD EPYC).", "r²SCAN single point with band energies (19 atoms, 175 k-points, bands at 98 k-points): 19 s on 16 vCPUs (Intel Xeon).", "Together these used 28 vCPU-minutes."]}}